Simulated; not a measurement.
{"formula": "Sr3Ti2NbO9", "space_group": "P-3m1", "property": "plasma frequency and Fermi velocity", "method": {"name": "r²SCAN+U (U = 1.4 eV on Ti)", "program": "The DFT code and BoltzTraP2 26.3.1", "known_error": "In our tests on 28 metals, its plasma frequencies missed the measured ones by 13% in the median and were mostly too high, most of all in the magnets Fe and FeSn, at 1.7 and 2.6 times the measured."}, "notes": ["BoltzTraP2 interpolated the bands from 131 irreducible k-points. The sums over the Fermi surface are at 300 K, without spin–orbit coupling. The plasma frequency is Drude's, unscreened. All electrons are taken to have one mean free path λ, which isn't calculated. Correlations that make electrons heavier are left out."], "caution": "The crystal's structure or ground state is in some doubt; see the notes after the results.", "values": {"plasma_frequency_eV": 3.02, "rms_fermi_velocity_1e5_m_per_s": 4.58, "resistivity_times_mean_free_path_1e-16_ohm_m2": 24.7, "lowest_plasma_frequency_eV": 3.01, "highest_plasma_frequency_eV": 3.04, "resistivity_times_mean_free_path_along_best_axis_1e-16_ohm_m2": 24.7, "resistivity_times_mean_free_path_along_worst_axis_1e-16_ohm_m2": 24.7}, "structure": {"cell": {"a": 5.591, "c": 6.855}, "sites": [["Sr", "1a", 0, 0, 0], ["Sr", "2d", "1/3", "2/3", 0.3278], ["Ti", "2d", "1/3", "2/3", 0.8397], ["Nb", "1b", 0, 0, 0.5], ["O", "3e", 0.5, 0, 0], ["O", "6i", 0.1677, 0.8323, 0.6682]], "relaxed_in": "r²SCAN+U (U = 1.4 eV on Ti)", "starting_structure": "a calculated one from the Alexandria database"}, "ground_state": {"method": "r²SCAN+U", "program": "dft", "energy_above_hull_meV_per_atom": 0, "magnetic_order": "none"}, "notes_on_the_results": {"notes": ["The plasma frequency is 3.01 eV in the ab plane and 3.04 along c, with a root mean square of 3.02. On their own k-mesh, these sums have 0.21 states per eV and atom at the Fermi level.", "The remaining notes are on the crystal's structure and ground state.", "The ground state's Fermi level lies about 0.5 eV above a gap of about 2.7 eV, with 1 electron between them for every 15 atoms.", "The crystal comes out as a metal with its U, which suits insulators: a U favours moments, and an order of charges or orbitals that would open a gap can be missed."]}, "run_times": {"this_property": ["r²SCAN+U single point with band energies, 3 runs (15 atoms, 486 k-points): from 11 s (bands at 60 k-points) to 17 s (bands at 320 k-points) on 16 vCPUs (AMD EPYC), summing to 42 s.", "BoltzTraP2, band interpolation and Boltzmann transport, 2 runs (15 atoms): 3 s (3 bands, 60 irreducible k-points) and 3 s (4 bands, 131 irreducible k-points) on 4 vCPUs (AMD EPYC).", "Together these used 12 vCPU-minutes."]}}